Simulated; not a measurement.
{"material": "Ba₀.₅Sr₀.₅TiO₃/YGaO₃ on SrTiO₃(001)", "family": "junctions of perovskite oxides", "design": {"substrate": "SrTiO3", "face": "001", "first": "Ba0.5Sr0.5TiO3", "second": "YGaO3"}, "junction": "Ba₀.₅Sr₀.₅TiO₃/YGaO₃ on SrTiO₃(001)", "structure": "perovskite", "substrate": "SrTiO₃", "face": "(001)", "method": {"program": "dft", "version": "0.2.0 for most permittivities and relaxations of superlattices", "settings": "PAW at 520 eV. Each layer is relaxed in r²SCAN as a strained bulk crystal. Its band edges are those of a dielectric-dependent hybrid, which is PBE0 with its share of exact exchange set once to the inverse of the layer's electronic permittivity in r²SCAN. r²SCAN adds the shifts from a finer k-mesh and from spin–orbit coupling. The potentials at the atoms of an r²SCAN superlattice line up the two layers, whose middles are held while the interfaces relax, and the barriers are the mean of its two interfaces'."}, "check_against_measurements": {"summary": "The barrier for holes was compared with five measured junctions (Schafranek et al., 2011; Treske et al., 2015; Baniecki et al., 2017; Kim et al., 2019; Hoffmann et al., 2026), which are too few for a verdict. Two of the five are photoemission values that their authors think 0.3 and 0.4 eV too small, and two more junctions were left out since laboratories disagree. Its mean error was 0.58 eV in a value, more than the measured values' mean size of 0.34 eV, and 0.43 eV in a change between two junctions, which beats predicting no change (0.73 eV) only through one of the five. Two barriers calculated as 1.1 eV were measured as 0.16 and 0.30 eV, and one calculated as −0.54 eV as 0.15 eV. HSE06, which hadn't been chosen beforehand, did better on the same five, with 0.37 eV in a value and 0.16 eV in a change. The barrier for electrons did worse than predicting no change, with a mean error of 1.2 eV on six junctions, whose values were derived from valence offsets and gaps, or from tunnelling fits that their authors call underestimates (Kim et al., 2017 and 2019; Cho et al., 2021). Alloys and the gaps are unchecked.", "properties": {"barrier for holes": {"bar": "missed, with too few cases, an error in a change of 0.43 eV, against a bar of 0.35 and 0.73 for predicting no change, and an error in a value of 0.58 eV, against a bar of 0.17", "least_change_taken_as_resolved": "0.75 eV"}}, "failed": {"barrier for electrons": "an error in a change of 0.83 eV, against a bar of 0.13 and 0.27 for predicting no change"}}, "warnings": "An alloy is one small ordered cell, the interfaces are undoped, and the atoms don't vibrate. Whether a layer could be grown, or would relax its strain, separate or take another structure, is untested. Each bulk layer keeps a centre of inversion, so a ferroelectric is calculated unpolarised. The superlattice's free planes can polarise. In five junctions with a titanate, barring their moves in the plane changed the r²SCAN line-up by up to 0.05 eV. Relaxed in the DFT code's r²SCAN, eleven alloys' lattice constants lay from 0.1% below to 0.8% above the interpolated ones, so an alloy's strains can be out by that much. Two B cations in equal amounts are in rock-salt order, whose gap may be far from a random alloy's. The layers share an AO plane at one interface and a BO₂ plane at the other, and the barriers are the mean of the two. Those planes leave no charge even where the cations' valences differ, so any electron gas is left out.", "definitions": "The barrier for electrons is the second layer's conduction edge less the first's, and that for holes is the first's valence edge less the second's. Of the four methods, the last is the result, and the only one that the check against measurements speaks of. The substrate only sets the lattice in the plane. Strain is positive under tension, against a lattice that in an alloy is interpolated linearly between calculated ones.", "barriers_from_the_first_layer_into_the_second_eV": {"r²SCAN": {"electrons": 2.141, "holes": 0.046}, "HSE06": {"electrons": 2.006, "holes": 0.108}, "dielectric-dependent hybrid": {"electrons": 2.194, "holes": 0.469}, "that hybrid with spin–orbit coupling": {"electrons": 2.205, "holes": 0.467}}, "calculated_alignment": "straddling (type I)", "layers": [{"material": "Ba₀.₅Sr₀.₅TiO₃", "is_an_ordered_model_of_an_alloy": true, "strains_along_the_cell_vectors_in_the_plane_percent": [-1.11, -1.11], "principal_strains_in_the_plane_percent": [-1.11, -1.11], "strain_along_the_growth_percent": 0.75, "mean_bonds_A": {"Ti–O": 1.965}, "mean_B_O_B_angles_degrees": {"in the plane": 178.3, "across the plane": 180.0}, "electronic_permittivity_r2scan": 5.83, "share_of_exact_exchange": 0.172, "orbitals_of_the_edges_r2scan": {"valence": {"O 2p": 0.999}, "conduction": {"Ti 3d": 1.0}}, "gap_eV": {"r²SCAN": 2.208, "HSE06": 3.28, "dielectric-dependent hybrid": 3.312, "that hybrid with spin–orbit coupling": 3.3}, "structure_before_relaxing_A": {"symbols": ["O", "O", "O", "O", "O", "O", "O", "O", "O", "O", "O", "O", "Ti", "Ti", "Ti", "Ti", "Ba", "Sr", "Ba", "Sr"], "cell": [[5.524, 0.0, 0.0], [0.0, 5.524, 0.0], [0.0, 0.0, 7.953082]], "positions": [[1.2429, 1.5191, -0.198822], [4.0049, 1.2429, 0.198822], [1.5191, 4.2811, -0.198822], [4.2811, 4.0049, 0.198822], [0.276207, 0.0, 1.98827], [2.485793, 2.762, 1.98827], [1.2429, 1.5191, 4.175363], [4.0049, 1.2429, 3.777719], [1.5191, 4.2811, 4.175363], [4.2811, 4.0049, 3.777719], [-0.276207, 0.0, 5.964811], [3.038207, 2.762, 5.964811], [0.0, 0.0, 0.0], [2.762, 2.762, 0.0], [0.0, 0.0, 3.976541], [2.762, 2.762, 3.976541], [2.762, 0.0, 1.98827], [0.0, 2.762, 1.98827], [2.762, 0.0, 5.964811], [0.0, 2.762, 5.964811]]}, "structure_after_relaxing_A": {"symbols": ["O", "O", "O", "O", "O", "O", "O", "O", "O", "O", "O", "O", "Ti", "Ti", "Ti", "Ti", "Ba", "Sr", "Ba", "Sr"], "cell": [[5.524, 0.0, 0.0], [0.0, 5.524, 0.0], [0.0, 0.0, 7.959382]], "positions": [[1.359975, 1.402015, 7.959351], [4.16397, 1.401981, 8.1e-05], [1.36003, 4.122019, 7.959301], [4.164025, 4.121985, 3.1e-05], [-1e-05, -0.000132, 1.989845], [2.761975, 2.762056, 1.989845], [1.359975, 1.402015, 3.979722], [4.16397, 1.401981, 3.97961], [1.36003, 4.122019, 3.979772], [4.164025, 4.121985, 3.97966], [5.52401, 0.000132, 5.969536], [2.762025, 2.761944, 5.969536], [0.0, -0.0, 0.0], [2.762, 2.762, 0.0], [0.0, -0.0, 3.979691], [2.762, 2.762, 3.979691], [2.761997, -3e-05, 1.989845], [3.3e-05, 2.76202, 1.989845], [2.762003, 3e-05, 5.969536], [-3.3e-05, 2.76198, 5.969536]]}}, {"material": "YGaO₃", "is_an_ordered_model_of_an_alloy": false, "strains_along_the_cell_vectors_in_the_plane_percent": [2.79, 2.79], "principal_strains_in_the_plane_percent": [2.79, 2.79], "strain_along_the_growth_percent": -2.71, "mean_bonds_A": {"Ga–O": 2.007}, "mean_B_O_B_angles_degrees": {"in the plane": 147.4, "across the plane": 142.8}, "electronic_permittivity_r2scan": 4.25, "share_of_exact_exchange": 0.235, "orbitals_of_the_edges_r2scan": {"valence": {"O 2p": 0.991}, "conduction": {"O 2s": 0.285, "O 2p": 0.134, "Ga 4s": 0.408, "Y 4s": 0.01, "Y 5s": 0.159}}, "gap_eV": {"r²SCAN": 4.395, "HSE06": 5.394, "dielectric-dependent hybrid": 5.975, "that hybrid with spin–orbit coupling": 5.972}, "structure_before_relaxing_A": {"symbols": ["O", "O", "O", "O", "O", "O", "O", "O", "O", "O", "O", "O", "Ga", "Ga", "Ga", "Ga", "Y", "Y", "Y", "Y"], "cell": [[5.524, 0.0, 0.0], [0.0, 5.524, 0.0], [0.0, 0.0, 7.475496]], "positions": [[1.2429, 1.5191, -0.186887], [4.0049, 1.2429, 0.186887], [1.5191, 4.2811, -0.186887], [4.2811, 4.0049, 0.186887], [0.276201, 0.0, 1.868874], [2.485799, 2.762, 1.868874], [1.2429, 1.5191, 3.924635], [4.0049, 1.2429, 3.550861], [1.5191, 4.2811, 3.924635], [4.2811, 4.0049, 3.550861], [-0.276201, 0.0, 5.606622], [3.038201, 2.762, 5.606622], [0.0, 0.0, 0.0], [2.762, 2.762, 0.0], [0.0, 0.0, 3.737748], [2.762, 2.762, 3.737748], [2.762, 0.0, 1.868874], [0.0, 2.762, 1.868874], [2.762, 0.0, 5.606622], [0.0, 2.762, 5.606622]]}, "structure_after_relaxing_A": {"symbols": ["O", "O", "O", "O", "O", "O", "O", "O", "O", "O", "O", "O", "Ga", "Ga", "Ga", "Ga", "Y", "Y", "Y", "Y"], "cell": [[5.524, 0.0, 0.0], [0.0, 5.524, 0.0], [0.0, 0.0, 7.393982]], "positions": [[1.089093, 1.674422, 7.000452], [3.851093, 1.087578, 0.39353], [1.672907, 4.436422, 7.000452], [4.434907, 3.849578, 0.39353], [0.587267, 0.203943, 1.848495], [2.174733, 2.965943, 1.848495], [1.089093, 1.674422, 4.090521], [3.851093, 1.087578, 3.303461], [1.672907, 4.436422, 4.090521], [4.434907, 3.849578, 3.303461], [4.936733, -0.203943, 5.545486], [3.349267, 2.558057, 5.545486], [0.0, -0.0, -0.0], [2.762, 2.762, -0.0], [0.0, 0.0, 3.696991], [2.762, 2.762, 3.696991], [2.822141, -0.336663, 1.848495], [-0.060141, 2.425337, 1.848495], [2.701859, 0.336663, 5.545486], [0.060141, 3.098663, 5.545486]]}}], "superlattice": {"thicknesses_A": {"Ba₀.₅Sr₀.₅TiO₃": 21.9, "YGaO₃": 24.0}, "atoms_held": [1, 3, 6, 8, 11, 14, 17, 20, 23, 26, 29, 31, 34, 36, 39, 42, 45, 48, 51, 53, 56, 59, 63, 66, 70, 73, 76, 79, 82, 85, 89, 92, 95, 98, 102, 105, 108, 111, 115, 118], "structure_before_relaxing_A": {"symbols": ["O", "O", "O", "O", "O", "O", "O", "O", "O", "O", "O", "O", "O", "O", "O", "O", "O", "O", "O", "O", "O", "O", "O", "O", "O", "O", "O", "O", "O", "O", "O", "O", "O", "Ti", "Ti", "Ti", "Ti", "Ti", "Ti", "Ti", "Ti", "Ti", "Ti", "Ti", "Ba", "Ba", "Ba", "Sr", "Sr", "Sr", "Ba", "Ba", "Sr", "Sr", "Sr", "O", "O", "O", "O", "O", "O", "O", "O", "O", "O", "O", "O", "O", "O", "O", "O", "O", "O", "O", "O", "O", "O", "O", "O", "O", "O", "O", "O", "O", "O", "O", "O", "O", "O", "O", "O", "O", "O", "O", "Ga", "Ga", "Ga", "Ga", "Ga", "Ga", "Ga", "Ga", "Ga", "Ga", "Ga", "Ga", "Ga", "Y", "Y", "Y", "Y", "Y", "Y", "Y", "Y", "Y", "Y", "Y", "Y", "Y"], "cell": [[5.524, 0.0, 0.0], [0.0, 5.524, 0.0], [0.0, 0.0, 45.918742]], "positions": [[1.359975, 1.402015, 45.918711], [1.359975, 1.402015, 7.959351], [1.359975, 1.402015, 15.918733], [4.16397, 1.401981, 7.959463], [4.16397, 1.401981, 15.918845], [1.36003, 4.122019, 45.918661], [1.36003, 4.122019, 7.959301], [1.36003, 4.122019, 15.918683], [4.164025, 4.121985, 7.959413], [4.164025, 4.121985, 15.918795], [5.52399, 5.523868, 1.989845], [5.52399, 5.523868, 9.949227], [5.52399, 5.523868, 17.908609], [2.761975, 2.762056, 1.989845], [2.761975, 2.762056, 9.949227], [2.761975, 2.762056, 17.908609], [1.359975, 1.402015, 3.979722], [1.359975, 1.402015, 11.939104], [1.359975, 1.402015, 19.898486], [4.16397, 1.401981, 3.97961], [4.16397, 1.401981, 11.938992], [4.16397, 1.401981, 19.898374], [1.36003, 4.122019, 3.979772], [1.36003, 4.122019, 11.939154], [1.36003, 4.122019, 19.898536], [4.164025, 4.121985, 3.97966], [4.164025, 4.121985, 11.939042], [4.164025, 4.121985, 19.898424], [1e-05, 0.000132, 5.969536], [1e-05, 0.000132, 13.928918], [2.762025, 2.761944, 5.969536], [2.762025, 2.761944, 13.928918], [2.762025, 2.761944, 21.8883], [0.0, 0.0, 0.0], [0.0, 0.0, 7.959382], [0.0, 0.0, 15.918764], [2.762, 2.762, 7.959382], [2.762, 2.762, 15.918764], [0.0, 0.0, 3.979691], [0.0, 0.0, 11.939073], [0.0, 0.0, 19.898455], [2.762, 2.762, 3.979691], [2.762, 2.762, 11.939073], [2.762, 2.762, 19.898455], [2.761997, 5.52397, 1.989845], [2.761997, 5.52397, 9.949227], [2.761997, 5.52397, 17.908609], [3.3e-05, 2.76202, 1.989845], [3.3e-05, 2.76202, 9.949227], [3.3e-05, 2.76202, 17.908609], [2.762003, 3e-05, 5.969536], [2.762003, 3e-05, 13.928918], [5.523967, 2.76198, 5.969536], [5.523967, 2.76198, 13.928918], [5.523967, 2.76198, 21.8883], [1.089093, 1.674422, 23.343266], [1.089093, 1.674422, 30.737248], [1.089093, 1.674422, 38.13123], [3.851093, 1.087578, 24.130326], [3.851093, 1.087578, 31.524308], [3.851093, 1.087578, 38.91829], [3.851093, 1.087578, 0.39353], [1.672907, 4.436422, 23.343266], [1.672907, 4.436422, 30.737248], [1.672907, 4.436422, 38.13123], [4.434907, 3.849578, 24.130326], [4.434907, 3.849578, 31.524308], [4.434907, 3.849578, 38.91829], [4.434907, 3.849578, 0.39353], [0.587267, 0.203943, 25.585291], [0.587267, 0.203943, 32.979273], [0.587267, 0.203943, 40.373255], [2.174733, 2.965943, 25.585291], [2.174733, 2.965943, 32.979273], [2.174733, 2.965943, 40.373255], [1.089093, 1.674422, 27.827317], [1.089093, 1.674422, 35.221299], [1.089093, 1.674422, 42.615281], [3.851093, 1.087578, 27.040257], [3.851093, 1.087578, 34.434239], [3.851093, 1.087578, 41.828221], [1.672907, 4.436422, 27.827317], [1.672907, 4.436422, 35.221299], [1.672907, 4.436422, 42.615281], [4.434907, 3.849578, 27.040257], [4.434907, 3.849578, 34.434239], [4.434907, 3.849578, 41.828221], [4.936733, 5.320057, 21.8883], [4.936733, 5.320057, 29.282282], [4.936733, 5.320057, 36.676264], [4.936733, 5.320057, 44.070246], [3.349267, 2.558057, 29.282282], [3.349267, 2.558057, 36.676264], [3.349267, 2.558057, 44.070246], [0.0, 0.0, 23.736796], [0.0, 0.0, 31.130778], [0.0, 0.0, 38.52476], [2.762, 2.762, 23.736796], [2.762, 2.762, 31.130778], [2.762, 2.762, 38.52476], [2.762, 2.762, 0.0], [0.0, 0.0, 27.433787], [0.0, 0.0, 34.827769], [0.0, 0.0, 42.221751], [2.762, 2.762, 27.433787], [2.762, 2.762, 34.827769], [2.762, 2.762, 42.221751], [2.822141, 5.187337, 25.585291], [2.822141, 5.187337, 32.979273], [2.822141, 5.187337, 40.373255], [5.463859, 2.425337, 25.585291], [5.463859, 2.425337, 32.979273], [5.463859, 2.425337, 40.373255], [2.701859, 0.336663, 21.8883], [2.701859, 0.336663, 29.282282], [2.701859, 0.336663, 36.676264], [2.701859, 0.336663, 44.070246], [0.060141, 3.098663, 29.282282], [0.060141, 3.098663, 36.676264], [0.060141, 3.098663, 44.070246]]}, "structure_after_relaxing_A": {"symbols": ["O", "O", "O", "O", "O", "O", "O", "O", "O", "O", "O", "O", "O", "O", "O", "O", "O", "O", "O", "O", "O", "O", "O", "O", "O", "O", "O", "O", "O", "O", "O", "O", "O", "Ti", "Ti", "Ti", "Ti", "Ti", "Ti", "Ti", "Ti", "Ti", "Ti", "Ti", "Ba", "Ba", "Ba", "Sr", "Sr", "Sr", "Ba", "Ba", "Sr", "Sr", "Sr", "O", "O", "O", "O", "O", "O", "O", "O", "O", "O", "O", "O", "O", "O", "O", "O", "O", "O", "O", "O", "O", "O", "O", "O", "O", "O", "O", "O", "O", "O", "O", "O", "O", "O", "O", "O", "O", "O", "O", "Ga", "Ga", "Ga", "Ga", "Ga", "Ga", "Ga", "Ga", "Ga", "Ga", "Ga", "Ga", "Ga", "Y", "Y", "Y", "Y", "Y", "Y", "Y", "Y", "Y", "Y", "Y", "Y", "Y"], "cell": [[5.524, 0.0, 0.0], [0.0, 5.524, 0.0], [0.0, 0.0, 45.918742]], "positions": [[1.221427, 1.557279, 45.604046], [1.359975, 1.402015, 7.959351], [1.362014, 1.396148, 15.885206], [4.16397, 1.401981, 7.959463], [4.163583, 1.416668, 15.959937], [1.602878, 4.358814, 45.564758], [1.36003, 4.122019, 7.959301], [1.342622, 4.113519, 15.88276], [4.164025, 4.121985, 7.959413], [4.148305, 4.128709, 15.956747], [5.633899, 5.568592, 1.990419], [5.52399, 5.523868, 9.949227], [5.620124, 5.524929, 17.909294], [2.609152, 2.765026, 2.00543], [2.761975, 2.762056, 9.949227], [2.619448, 2.775487, 17.929397], [1.360497, 1.385654, 4.043656], [1.359975, 1.402015, 11.939104], [1.342214, 1.425823, 20.115739], [4.160671, 1.408147, 3.951905], [4.16397, 1.401981, 11.938992], [4.096713, 1.27789, 19.778356], [1.329137, 4.110756, 4.034636], [1.36003, 4.122019, 11.939154], [1.610983, 4.304242, 20.20663], [4.148344, 4.131353, 3.94019], [4.164025, 4.121985, 11.939042], [4.339805, 3.979706, 19.72089], [-0.024243, -0.001416, 5.974119], [1e-05, 0.000132, 13.928918], [2.78277, 2.764115, 5.978622], [2.762025, 2.761944, 13.928918], [3.111011, 2.604357, 21.800658], [-0.070188, 0.053511, 0.037771], [0.0, 0.0, 7.959382], [0.008585, -0.003413, 15.931582], [2.762, 2.762, 7.959382], [2.744234, 2.763854, 15.920945], [0.007393, -0.013702, 4.005839], [0.0, 0.0, 11.939073], [-0.030329, 0.090243, 19.945631], [2.745702, 2.745515, 3.954431], [2.762, 2.762, 11.939073], [2.832161, 2.885645, 19.933321], [2.755579, 5.496744, 2.009846], [2.761997, 5.52397, 9.949227], [2.76332, 5.538826, 17.907757], [0.000105, 2.731507, 2.08157], [3.3e-05, 2.76202, 9.949227], [-0.004761, 2.753378, 17.837061], [2.761093, -0.004051, 5.976225], [2.762003, 3e-05, 13.928918], [5.516647, 2.758189, 5.986994], [5.523967, 2.76198, 13.928918], [5.57553, 2.924752, 21.837723], [1.25257, 1.53267, 23.38617], [1.089093, 1.674422, 30.737248], [1.092832, 1.675217, 38.126761], [3.93719, 1.116678, 24.05199], [3.851093, 1.087578, 31.524308], [3.858554, 1.093507, 38.919973], [4.002242, 1.189834, 0.124227], [1.755222, 4.444768, 23.360235], [1.672907, 4.436422, 30.737248], [1.675148, 4.43686, 38.129054], [4.437539, 3.874967, 24.117109], [4.434907, 3.849578, 31.524308], [4.436253, 3.853874, 38.916969], [4.453229, 3.914351, 0.202846], [0.597995, 0.180364, 25.598248], [0.587267, 0.203943, 32.979273], [0.60161, 0.211572, 40.363276], [2.186428, 2.972533, 25.585612], [2.174733, 2.965943, 32.979273], [2.172667, 2.967447, 40.369416], [1.09758, 1.671384, 27.823796], [1.089093, 1.674422, 35.221299], [1.098217, 1.668905, 42.633976], [3.866638, 1.094302, 27.007768], [3.851093, 1.087578, 34.434239], [3.854749, 1.083875, 41.831431], [1.680423, 4.429566, 27.837935], [1.672907, 4.436422, 35.221299], [1.686384, 4.445601, 42.60882], [4.446998, 3.841776, 27.033776], [4.434907, 3.849578, 34.434239], [4.448967, 3.851904, 41.816263], [5.061785, 5.467414, 21.819741], [4.936034, 5.320079, 29.277865], [4.936733, 5.320057, 36.676264], [5.004134, 5.336289, 44.036648], [3.355996, 2.552642, 29.279493], [3.349267, 2.558057, 36.676264], [3.320314, 2.600907, 44.03372], [0.073506, -0.052189, 23.732993], [0.0, 0.0, 31.130778], [0.006156, 0.002844, 38.519035], [2.760521, 2.757504, 23.73951], [2.762, 2.762, 31.130778], [2.761464, 2.764214, 38.521128], [2.818206, 2.84303, 0.011604], [0.010192, -0.009591, 27.431217], [0.0, 0.0, 34.827769], [0.023448, -0.014021, 42.196311], [2.770755, 2.771095, 27.430391], [2.762, 2.762, 34.827769], [2.755695, 2.77077, 42.211026], [2.847431, 5.2035, 25.541005], [2.822141, 5.187337, 32.979273], [2.836348, 5.188903, 40.370292], [5.47181, 2.410907, 25.580527], [5.463859, 2.425337, 32.979273], [5.459771, 2.426447, 40.370142], [2.744031, 0.322375, 21.907156], [2.701321, 0.335723, 29.278024], [2.701859, 0.336663, 36.676264], [2.720073, 0.34769, 44.056943], [0.066452, 3.096334, 29.275751], [0.060141, 3.098663, 36.676264], [0.057869, 3.073662, 44.105063]]}}, "run_times": ["r²SCAN relaxation of a strained layer in the DFT code, 4 runs (20 atoms): 21 to 63 s each on 16 vCPUs (AMD EPYC, Intel Xeon).", "r²SCAN bands and permittivity of a strained layer in the DFT code, 2 runs (20 atoms): 62 to 145 s each on 16 vCPUs (AMD EPYC, Intel Xeon).", "r²SCAN, HSE06, dielectric-dependent hybrid and spin–orbit levels of a strained layer in the DFT code, 2 runs (20 atoms): 82 to 88 s each on 16 vCPUs (AMD EPYC).", "r²SCAN relaxation of the superlattice (120 atoms): 291 s on 16 vCPUs (Intel Xeon)."]}